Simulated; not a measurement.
{"formula": "YPd2In", "space_group": "Fm-3m", "property": "Bader charges", "method": {"name": "r²SCAN, with Bader's analysis of the density", "program": "our DFT code", "known_error": "In our tests on over 100 crystals, our DFT code's and VASP's mean charges of an element differed by 0.01 e in the median, and by about 0.3 e at most, in perchlorates, where our DFT code's match a calculation with all the electrons."}, "notes": ["A Bader charge is not an oxidation state: in a salt it's usually smaller, and in an alloy it also counts how the atoms share the space.", "Our own script averages the atoms' charges, and gives any maximum of the density on a bond between two like atoms of a non-metal or metalloid to those atoms.", "Electrons between the atoms, as in an electride, count as an atom's unless the density has a maximum there.", "The remaining notes are on the crystal's structure and ground state.", "A real form can lie above another if it is made at high pressure or temperature. DFT can also misrank two forms, as r²SCAN puts rutile above anatase, and hcp Co above bcc."], "structure": {"cell": {"a": 6.751}, "sites": [["Y", "4a", 0, 0, 0], ["Pd", "8c", 0.25, 0.25, 0.25], ["In", "4b", 0.5, 0.5, 0.5]], "relaxed_in": "r²SCAN", "starting_structure": "a calculated one from the Materials Project"}, "values": {"mean_charges_e": {"Y": 1.74, "Pd": -0.98, "In": 0.22}, "mean_basin_volumes_Å3": {"Y": 14.1, "Pd": 21.7, "In": 19.4}}, "ground_state": {"method": "r²SCAN", "program": "our DFT code", "energy_above_hull_meV_per_atom": 10, "magnetic_order": "none"}, "notes_on_the_results": {"notes": ["The remaining notes are on the crystal's structure and ground state.", "The crystal lies 10 meV per atom above another structure of this formula, one built by analogy in space group P6_3/mmc."]}, "run_times": {"this_property": ["Our DFT code, r²SCAN single point with Bader charges (4 atoms, 14×14×14 k-mesh): 5 s on 4 vCPUs (AMD EPYC)."]}}